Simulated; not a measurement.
{"series": "exchange with a surface group, as the face changes (reaction: GaCl₃(g) + H* → GaCl₂* + HCl(g); crystal: GaN; cover of the other sites: H)", "what_changes": "the face", "about": "These values are gathered from the members' own records, and the series may have further members that aren't given here. A pair of members is compared in the methods that have both. The methods disagree on it if two put it in opposite orders, each by more than any stated margin, and it's otherwise too close to tell if one is within that margin. Signs are counted likewise. A percentage is null where the mean size is within the margin. Agreement between methods doesn't show that they're right.", "quantities": [{"quantity": "the barrier from the lowest earlier minimum on the surface to the saddle, in eV", "methods_and_checks": ["Plane-wave PAW DFT on slabs in the DFT code, with no zero-point terms. A learned potential proposed the structures, r²SCAN+rVV10 converged them, and any other method is a single point on those. This sort of step hasn't been checked against measurements. Where 17 of our saddles' energies from the gas were set against experiments, mostly for small molecules on silicon and metals, r²SCAN+rVV10 was off by 0.38 eV on average (70% of their mean size), and too low in 16. On the same structures the error was 0.30 eV (55%) in rev-vdW-DF2, 0.28 eV (51%) in RPBE. RPBE has no dispersion term, so can put a state that dispersion binds, as it does a large adsorbed molecule, far too high. The methods' agreement is therefore also counted without it."], "members": [{"member": "(000-1), at a surface N atom, with one top atom in four uncovered", "note": "No path was found."}, {"member": "(0001), at a surface Ga atom, with one top atom in four uncovered", "note": "Its own record lists a doubt.", "r²SCAN+rVV10": 1.62, "HSE06-D3(BJ)": 1.62, "rev-vdW-DF2": 1.49, "RPBE": 1.59, "ωB97M-V": 1.92}, {"member": "(0001)-2×2 with N adatoms, at a surface N adatom", "note": "Its own record lists a doubt. Its saddle is very loose, or another motion's.", "r²SCAN+rVV10": 3.3, "HSE06-D3(BJ)": 3.36, "rev-vdW-DF2": 2.96, "RPBE": 2.82, "ωB97M-V": 3.39}], "agreement": {"margin": 0.03, "all methods but RPBE": {"on_each_member's_sign": {"agree": 2, "disagree": 0}, "on_each_pair's_order": {"agree": 1, "disagree": 0}}, "all methods": {"on_each_member's_sign": {"agree": 2, "disagree": 0}, "on_each_pair's_order": {"agree": 1, "disagree": 0}}, "HSE06-D3(BJ) against r²SCAN+rVV10": {"on_each_member's_sign": {"agree": 2, "disagree": 0}, "on_each_pair's_order": {"agree": 1, "disagree": 0}, "mean_difference": 0.03, "mean_absolute_difference_as_percent_of_the_mean_size": 1.2, "mean_absolute_difference_in_changes_between_members_as_percent_of_their_mean_size": 3.6}, "rev-vdW-DF2 against r²SCAN+rVV10": {"on_each_member's_sign": {"agree": 2, "disagree": 0}, "on_each_pair's_order": {"agree": 1, "disagree": 0}, "mean_difference": -0.235, "mean_absolute_difference_as_percent_of_the_mean_size": 9.6, "mean_absolute_difference_in_changes_between_members_as_percent_of_their_mean_size": 12.5}, "ωB97M-V against r²SCAN+rVV10": {"on_each_member's_sign": {"agree": 2, "disagree": 0}, "on_each_pair's_order": {"agree": 1, "disagree": 0}, "mean_difference": 0.195, "mean_absolute_difference_as_percent_of_the_mean_size": 7.9, "mean_absolute_difference_in_changes_between_members_as_percent_of_their_mean_size": 12.5}, "RPBE against r²SCAN+rVV10": {"on_each_member's_sign": {"agree": 2, "disagree": 0}, "on_each_pair's_order": {"agree": 1, "disagree": 0}, "mean_difference": -0.255, "mean_absolute_difference_as_percent_of_the_mean_size": 10.4, "mean_absolute_difference_in_changes_between_members_as_percent_of_their_mean_size": 26.8}}}, {"quantity": "the largest rise on the whole way from the reactants to the products, any desorption included, in eV", "methods_and_checks": ["Plane-wave PAW DFT on slabs in the DFT code, with no zero-point terms. A learned potential proposed the structures, r²SCAN+rVV10 converged them, and any other method is a single point on those. This sort of step hasn't been checked against measurements. Where 17 of our saddles' energies from the gas were set against experiments, mostly for small molecules on silicon and metals, r²SCAN+rVV10 was off by 0.38 eV on average (70% of their mean size), and too low in 16. On the same structures the error was 0.30 eV (55%) in rev-vdW-DF2, 0.28 eV (51%) in RPBE. RPBE has no dispersion term, so can put a state that dispersion binds, as it does a large adsorbed molecule, far too high. The methods' agreement is therefore also counted without it."], "members": [{"member": "(000-1), at a surface N atom, with one top atom in four uncovered", "note": "No path was found."}, {"member": "(0001), at a surface Ga atom, with one top atom in four uncovered", "note": "Its own record lists a doubt.", "r²SCAN+rVV10": 1.62, "HSE06-D3(BJ)": 1.62, "rev-vdW-DF2": 1.49, "RPBE": 1.59, "ωB97M-V": 1.92}, {"member": "(0001)-2×2 with N adatoms, at a surface N adatom", "note": "Its own record lists a doubt.", "r²SCAN+rVV10": 3.79, "HSE06-D3(BJ)": 3.86, "rev-vdW-DF2": 3.35, "RPBE": 2.82, "ωB97M-V": 3.85}], "agreement": {"margin": 0.03, "all methods but RPBE": {"on_each_member's_sign": {"agree": 2, "disagree": 0}, "on_each_pair's_order": {"agree": 1, "disagree": 0}}, "all methods": {"on_each_member's_sign": {"agree": 2, "disagree": 0}, "on_each_pair's_order": {"agree": 1, "disagree": 0}}, "HSE06-D3(BJ) against r²SCAN+rVV10": {"on_each_member's_sign": {"agree": 2, "disagree": 0}, "on_each_pair's_order": {"agree": 1, "disagree": 0}, "mean_difference": 0.035, "mean_absolute_difference_as_percent_of_the_mean_size": 1.3, "mean_absolute_difference_in_changes_between_members_as_percent_of_their_mean_size": 3.2}, "rev-vdW-DF2 against r²SCAN+rVV10": {"on_each_member's_sign": {"agree": 2, "disagree": 0}, "on_each_pair's_order": {"agree": 1, "disagree": 0}, "mean_difference": -0.285, "mean_absolute_difference_as_percent_of_the_mean_size": 10.5, "mean_absolute_difference_in_changes_between_members_as_percent_of_their_mean_size": 14.3}, "ωB97M-V against r²SCAN+rVV10": {"on_each_member's_sign": {"agree": 2, "disagree": 0}, "on_each_pair's_order": {"agree": 1, "disagree": 0}, "mean_difference": 0.18, "mean_absolute_difference_as_percent_of_the_mean_size": 6.7, "mean_absolute_difference_in_changes_between_members_as_percent_of_their_mean_size": 11.1}, "RPBE against r²SCAN+rVV10": {"on_each_member's_sign": {"agree": 2, "disagree": 0}, "on_each_pair's_order": {"agree": 1, "disagree": 0}, "mean_difference": -0.5, "mean_absolute_difference_as_percent_of_the_mean_size": 18.5, "mean_absolute_difference_in_changes_between_members_as_percent_of_their_mean_size": 43.3}}}, {"quantity": "the saddle's energy from the gas, in eV", "methods_and_checks": ["Plane-wave PAW DFT on slabs in the DFT code, with no zero-point terms. A learned potential proposed the structures, r²SCAN+rVV10 converged them, and any other method is a single point on those. This sort of step hasn't been checked against measurements. Where 17 of our saddles' energies from the gas were set against experiments, mostly for small molecules on silicon and metals, r²SCAN+rVV10 was off by 0.38 eV on average (70% of their mean size), and too low in 16. On the same structures the error was 0.30 eV (55%) in rev-vdW-DF2, 0.28 eV (51%) in RPBE. RPBE has no dispersion term, so can put a state that dispersion binds, as it does a large adsorbed molecule, far too high. The methods' agreement is therefore also counted without it."], "members": [{"member": "(000-1), at a surface N atom, with one top atom in four uncovered", "note": "No path was found."}, {"member": "(0001), at a surface Ga atom, with one top atom in four uncovered", "note": "Its own record lists a doubt.", "r²SCAN+rVV10": -0.06, "HSE06-D3(BJ)": -0.2, "rev-vdW-DF2": 0.06, "RPBE": 1.07, "ωB97M-V": 0.28}, {"member": "(0001)-2×2 with N adatoms, at a surface N adatom", "note": "Its own record lists a doubt. Its saddle is very loose, or another motion's.", "r²SCAN+rVV10": -0.04, "HSE06-D3(BJ)": -0.21, "rev-vdW-DF2": 0.12, "RPBE": 1.06, "ωB97M-V": -0.1}], "agreement": {"margin": 0.03, "all methods but RPBE": {"on_each_member's_sign": {"agree": 0, "disagree": 2}, "on_each_pair's_order": {"agree": 0, "disagree": 1}}, "all methods": {"on_each_member's_sign": {"agree": 0, "disagree": 2}, "on_each_pair's_order": {"agree": 0, "disagree": 1}}, "HSE06-D3(BJ) against r²SCAN+rVV10": {"on_each_member's_sign": {"agree": 2, "disagree": 0}, "on_each_pair's_order": {"agree": 0, "disagree": 0, "too_close_to_tell": 1}, "mean_difference": -0.155, "mean_absolute_difference_as_percent_of_the_mean_size": 310.0, "mean_absolute_difference_in_changes_between_members_as_percent_of_their_mean_size": null}, "rev-vdW-DF2 against r²SCAN+rVV10": {"on_each_member's_sign": {"agree": 0, "disagree": 2}, "on_each_pair's_order": {"agree": 0, "disagree": 0, "too_close_to_tell": 1}, "mean_difference": 0.14, "mean_absolute_difference_as_percent_of_the_mean_size": 280.0, "mean_absolute_difference_in_changes_between_members_as_percent_of_their_mean_size": null}, "ωB97M-V against r²SCAN+rVV10": {"on_each_member's_sign": {"agree": 1, "disagree": 1}, "on_each_pair's_order": {"agree": 0, "disagree": 0, "too_close_to_tell": 1}, "mean_difference": 0.14, "mean_absolute_difference_as_percent_of_the_mean_size": 400.0, "mean_absolute_difference_in_changes_between_members_as_percent_of_their_mean_size": null}, "RPBE against r²SCAN+rVV10": {"on_each_member's_sign": {"agree": 0, "disagree": 2}, "on_each_pair's_order": {"agree": 0, "disagree": 0, "too_close_to_tell": 1}, "mean_difference": 1.12, "mean_absolute_difference_as_percent_of_the_mean_size": 2230.0, "mean_absolute_difference_in_changes_between_members_as_percent_of_their_mean_size": null}}}, {"quantity": "the reaction energy, in eV", "methods_and_checks": ["Plane-wave PAW DFT on slabs in the DFT code, with no zero-point terms. A learned potential proposed the structures, r²SCAN+rVV10 converged them, and any other method is a single point on those. This sort of step hasn't been checked against measurements. Where 17 of our saddles' energies from the gas were set against experiments, mostly for small molecules on silicon and metals, r²SCAN+rVV10 was off by 0.38 eV on average (70% of their mean size), and too low in 16. On the same structures the error was 0.30 eV (55%) in rev-vdW-DF2, 0.28 eV (51%) in RPBE. RPBE has no dispersion term, so can put a state that dispersion binds, as it does a large adsorbed molecule, far too high. The methods' agreement is therefore also counted without it."], "members": [{"member": "(000-1), at a surface N atom, with one top atom in four uncovered", "r²SCAN+rVV10": -0.24, "HSE06-D3(BJ)": -0.45, "rev-vdW-DF2": -0.18, "RPBE": 0.42, "ωB97M-V": -0.26}, {"member": "(0001), at a surface Ga atom, with one top atom in four uncovered", "note": "Its own record lists a doubt.", "r²SCAN+rVV10": -0.95, "HSE06-D3(BJ)": -1.17, "rev-vdW-DF2": -0.9, "RPBE": -0.26, "ωB97M-V": -0.95}, {"member": "(0001)-2×2 with N adatoms, at a surface N adatom", "note": "Its own record lists a doubt.", "r²SCAN+rVV10": 0.3, "HSE06-D3(BJ)": 0.15, "rev-vdW-DF2": 0.32, "RPBE": 0.67, "ωB97M-V": 0.26}], "agreement": {"margin": 0.03, "all methods but RPBE": {"on_each_member's_sign": {"agree": 3, "disagree": 0}, "on_each_pair's_order": {"agree": 3, "disagree": 0}}, "all methods": {"on_each_member's_sign": {"agree": 2, "disagree": 1}, "on_each_pair's_order": {"agree": 3, "disagree": 0}}, "HSE06-D3(BJ) against r²SCAN+rVV10": {"on_each_member's_sign": {"agree": 3, "disagree": 0}, "on_each_pair's_order": {"agree": 3, "disagree": 0}, "mean_difference": -0.193, "mean_absolute_difference_as_percent_of_the_mean_size": 38.9, "mean_absolute_difference_in_changes_between_members_as_percent_of_their_mean_size": 5.6}, "rev-vdW-DF2 against r²SCAN+rVV10": {"on_each_member's_sign": {"agree": 3, "disagree": 0}, "on_each_pair's_order": {"agree": 3, "disagree": 0}, "mean_difference": 0.0433, "mean_absolute_difference_as_percent_of_the_mean_size": 8.7, "mean_absolute_difference_in_changes_between_members_as_percent_of_their_mean_size": 3.2}, "ωB97M-V against r²SCAN+rVV10": {"on_each_member's_sign": {"agree": 3, "disagree": 0}, "on_each_pair's_order": {"agree": 3, "disagree": 0}, "mean_difference": -0.02, "mean_absolute_difference_as_percent_of_the_mean_size": 4.0, "mean_absolute_difference_in_changes_between_members_as_percent_of_their_mean_size": 3.2}, "RPBE against r²SCAN+rVV10": {"on_each_member's_sign": {"agree": 2, "disagree": 1}, "on_each_pair's_order": {"agree": 3, "disagree": 0}, "mean_difference": 0.573, "mean_absolute_difference_as_percent_of_the_mean_size": 115.4, "mean_absolute_difference_in_changes_between_members_as_percent_of_their_mean_size": 25.6}}}, {"quantity": "the adsorption energy, in eV", "methods_and_checks": ["Plane-wave PAW DFT on slabs in the DFT code, with no zero-point terms. A learned potential proposed the structures, r²SCAN+rVV10 converged them, and any other method is a single point on those. This sort of step hasn't been checked against measurements. Where 17 of our saddles' energies from the gas were set against experiments, mostly for small molecules on silicon and metals, r²SCAN+rVV10 was off by 0.38 eV on average (70% of their mean size), and too low in 16. On the same structures the error was 0.30 eV (55%) in rev-vdW-DF2, 0.28 eV (51%) in RPBE. RPBE has no dispersion term, so can put a state that dispersion binds, as it does a large adsorbed molecule, far too high. The methods' agreement is therefore also counted without it."], "members": [{"member": "(0001), at a surface Ga atom, with one top atom in four uncovered", "note": "Its own record lists a doubt.", "r²SCAN+rVV10": -1.68, "HSE06-D3(BJ)": -1.83, "rev-vdW-DF2": -1.43, "RPBE": -0.52, "ωB97M-V": -1.63}, {"member": "(0001)-2×2 with N adatoms, at a surface N adatom", "note": "Its own record lists a doubt. In its adsorbed state a bond of the surface's own has already changed.", "r²SCAN+rVV10": -3.34, "HSE06-D3(BJ)": -3.57, "rev-vdW-DF2": -2.83, "RPBE": -1.76, "ωB97M-V": -3.49}], "agreement": {"margin": 0.03, "all methods but RPBE": {"on_each_member's_sign": {"agree": 2, "disagree": 0}, "on_each_pair's_order": {"agree": 1, "disagree": 0}}, "all methods": {"on_each_member's_sign": {"agree": 2, "disagree": 0}, "on_each_pair's_order": {"agree": 1, "disagree": 0}}, "HSE06-D3(BJ) against r²SCAN+rVV10": {"on_each_member's_sign": {"agree": 2, "disagree": 0}, "on_each_pair's_order": {"agree": 1, "disagree": 0}, "mean_difference": -0.19, "mean_absolute_difference_as_percent_of_the_mean_size": 7.6, "mean_absolute_difference_in_changes_between_members_as_percent_of_their_mean_size": 4.8}, "rev-vdW-DF2 against r²SCAN+rVV10": {"on_each_member's_sign": {"agree": 2, "disagree": 0}, "on_each_pair's_order": {"agree": 1, "disagree": 0}, "mean_difference": 0.38, "mean_absolute_difference_as_percent_of_the_mean_size": 15.1, "mean_absolute_difference_in_changes_between_members_as_percent_of_their_mean_size": 15.7}, "ωB97M-V against r²SCAN+rVV10": {"on_each_member's_sign": {"agree": 2, "disagree": 0}, "on_each_pair's_order": {"agree": 1, "disagree": 0}, "mean_difference": -0.05, "mean_absolute_difference_as_percent_of_the_mean_size": 4.0, "mean_absolute_difference_in_changes_between_members_as_percent_of_their_mean_size": 12.0}, "RPBE against r²SCAN+rVV10": {"on_each_member's_sign": {"agree": 2, "disagree": 0}, "on_each_pair's_order": {"agree": 1, "disagree": 0}, "mean_difference": 1.37, "mean_absolute_difference_as_percent_of_the_mean_size": 54.6, "mean_absolute_difference_in_changes_between_members_as_percent_of_their_mean_size": 25.3}}}]}